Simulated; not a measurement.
{"formula": "CaF2", "space_group": "Fm-3m", "property": "core-level binding energy in X-ray photoemission", "of": {"line": "Ca 2p3/2"}, "method": {"name": "HSE06 without the valence electrons' spin–orbit coupling, with a core electron taken out of one atom in a supercell of 48 atoms, and the valence electrons relaxed (ΔSCF)", "program": "dft", "known_error": "In our tests without moments, this calculation in HSE06 missed 25 measured lines of B to Ti by 0.45 eV on average, mostly on the low side."}, "notes": ["The hole leaves the supercell charged. The DFT code adds 1.10 eV for its periodic images, with the electrons' permittivity of 2.2 that it gives in r²SCAN.", "Counted from the valence band's top, an energy tells as much of that top as of the atom's charge, and a spectrum that is counted from the Fermi level would lie higher.", "The energies are the calculation's own, with no measured line to set their scale. In the supercell, the DFT code's search for a lower state of the electrons was off. Satellites, vibrations and surfaces are left out.", "The remaining notes are on the crystal's structure and ground state.", "The gap of a halide in r²SCAN is typically 25 to 35% too narrow, by our tests."], "caution": "The crystal's structure or ground state is in some doubt; see the notes after the results.", "structure": {"cell": {"a": 5.44}, "sites": [["Ca", "4a", 0, 0, 0], ["F", "8c", 0.25, 0.25, 0.25]], "relaxed_in": "r²SCAN", "starting_structure": "a measured one from the Crystallography Open Database"}, "values": {"binding_energy_from_the_valence_band_top_eV": 341.75, "counted_from": "the valence band's top"}, "ground_state": {"method": "r²SCAN", "program": "dft", "energy_above_hull_meV_per_atom": 0, "magnetic_order": "none"}, "notes_on_the_results": {"notes": ["The same calculation in plain r²SCAN gives 345.30 eV. Part of that difference is the core's own, and alike in all of the element's crystals.", "The remaining notes are on the crystal's structure and ground state.", "Only estimates put some other structures of this formula higher, so one may still be lower. They rest partly on a stored DFT result in the DFT code's r²SCAN+rVV10, shifted by a fit to the scale of the DFT code's r²SCAN, and partly on a structure that a learned potential relaxed, and DFT didn't."]}, "run_times": {"this_property": ["HSE06 single point (3 atoms, 128 k-points): 5 s on 16 vCPUs (AMD EPYC).", "r²SCAN DFPT permittivity and Born charges with their ground state (3 atoms, 6×6×6 k-mesh, 6×6×6 k-mesh for the density and further k-points of its own for the field's response): 5 s on 4 vCPUs (AMD EPYC).", "pydefect, image-charge correction: 1 s on 4 vCPUs (AMD EPYC).", "HSE06 ΔSCF core-level binding energy from a ground state and a spin-polarised core-hole run (48 atoms, 2×2×2 k-mesh): 4.2 min on 16 vCPUs (AMD EPYC).", "r²SCAN single point (3 atoms, 128 k-points): 4 s on 4 vCPUs (AMD EPYC).", "r²SCAN ΔSCF core-level binding energy from a ground state and a spin-polarised core-hole run (48 atoms, 2×2×2 k-mesh): 19 s on 16 vCPUs (AMD EPYC).", "Together these used 74 vCPU-minutes."]}}